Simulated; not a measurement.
{"formula": "In2GaAlS4", "space_group": "I-4", "property": "spin–orbit splittings at the band edges", "method": {"name": "r²SCAN with spin–orbit coupling", "program": "dft", "known_error": "In our tests on 11 semiconductors with no atom heavier than tellurium, r²SCAN's split-off energies were typically 5% under the measured ones (in Carrier and Wei, arXiv:cond-mat/0403409), while its gaps are usually too narrow, and its spin splittings have had only one test against measurement (Sakano et al., arXiv:1205.3005)."}, "notes": ["The bands, and so the gap, were made self-consistent with spin–orbit coupling, with no atom moved.", "Coordinates of k are in the reciprocal axes of the conventional cell.", "The remaining notes are on the crystal's structure and ground state.", "The gap in r²SCAN+rVV10 is typically 20 to 30% too narrow, by our tests."], "structure": {"cell": {"a": 6.903, "c": 8.085}, "sites": [["In", "2a", 0, 0, 0], ["In", "2c", 0, 0.5, 0.25], ["Ga", "2b", 0, 0, 0.5], ["Al", "2d", 0, 0.5, 0.75], ["S", "8g", 0.156, 0.2509, 0.6274]], "relaxed_in": "r²SCAN+rVV10", "starting_structure": "a calculated one from the Alexandria database"}, "values": {"r²SCAN_gap_without_the_coupling_eV": 1.68, "r²SCAN_gap_with_the_coupling_eV": 1.59, "valence_top_at": "near k = (0, 0, 0.79)", "conduction_bottom_at": "near k = (0.53, 0.01, 0)", "valence_spin_splitting_meV": 0, "conduction_spin_splitting_meV": 150}, "ground_state": {"method": "r²SCAN+rVV10", "program": "dft", "energy_above_hull_meV_per_atom": 147, "magnetic_order": "none"}, "notes_on_the_results": {"notes": ["Without the coupling, neither edge is a threefold level that lies clear of the other bands, so no split-off energy is given.", "Spins at the valence edge: the band's two branches lie within 1 meV of each other. The edge lies 0.162 Å⁻¹ from the zone-boundary point k = (0, 0, 1), where time reversal makes them meet, and 191 meV higher than the band there. That is more than the splitting, so the edge has been moved by something else, and no linear coefficient describes it.", "Spins at the conduction edge: the band's two branches lie 152 meV apart. The edge is a valley away from the k-points at which time reversal makes them meet, so it has no linear coefficient."]}, "run_times": {"this_property": ["r²SCAN single point, 2 runs (8 atoms): 6 s (4×4×4 k-mesh) and 9 s (192 k-points) on 4 vCPUs (AMD EPYC).", "r²SCAN single point with band energies, 3 runs (8 atoms, 4×4×4 k-mesh): from 9 s (bands at 40 k-points) to 10 s (bands at 15 k-points) on 4 vCPUs (AMD EPYC), summing to 29 s.", "r²SCAN+SOC single point with band energies (8 atoms, 4×4×4 k-mesh, with a search for the band edges over many further k-points): 20 s on 16 vCPUs (AMD EPYC).", "Together these used 8.3 vCPU-minutes."]}}